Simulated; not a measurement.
{"formula": "Tl2PmYSe4", "space_group": "P2/m", "property": "Bader charges", "method": {"name": "r²SCAN+rVV10, with Bader's analysis of the density", "program": "our DFT code", "known_error": "In our tests on ten compounds of lanthanides with 4f in the core, our DFT code's charge on the lanthanide was 0.03 to 0.08 e higher than VASP's, and no other element's differed by more."}, "notes": ["A Bader charge is not an oxidation state: in a salt it's usually smaller, and in an alloy it also counts how the atoms share the space.", "Our own script averages the atoms' charges, and gives any maximum of the density on a bond between two like atoms of a non-metal or metalloid to those atoms.", "The values leave out spin–orbit coupling.", "The remaining notes are on the crystal's structure and ground state.", "Pm is calculated as trivalent, with its 4f electrons held in the core, so their moment and levels are left out. Its PAW file is pslibrary's, regenerated with an added f projector that was set by agreement with VASP.", "The gap in r²SCAN+rVV10 is typically 20 to 30% too narrow, by our tests.", "The ground state's values with spin–orbit coupling are our DFT code's without it, plus the changes that VASP finds in r²SCAN, since our DFT code can't add it with our PAW files that hold 4f electrons in the core."], "structure": {"cell": {"a": 7.265, "b": 4.193, "c": 8.055, "beta": 107.48}, "sites": [["Tl", "1a", 0, 0, 0], ["Tl", "1e", 0.5, 0.5, 0], ["Pm", "1f", 0, 0.5, 0.5], ["Y", "1g", 0.5, 0, 0.5], ["Se", "2m", 0.2425, 0, 0.7105], ["Se", "2n", 0.2696, 0.5, 0.2922]], "relaxed_in": "r²SCAN+rVV10", "starting_structure": "a calculated one from the Alexandria database"}, "values": {"mean_charges_e": {"Tl": 0.57, "Pm": 1.85, "Y": 1.96, "Se": -1.24}, "mean_basin_volumes_Å3": {"Tl": 30.7, "Pm": 19.2, "Y": 15.4, "Se": 34.5}}, "ground_state": {"method": "r²SCAN+rVV10", "program": "our DFT code", "energy_above_hull_meV_per_atom": 3, "magnetic_order_without_4f_moments": "none"}, "run_times": {"this_property": ["Our DFT code, r²SCAN+rVV10 single point with Bader charges (8 atoms, 168 k-points): 38 s on 4 vCPUs (Intel Xeon)."]}}